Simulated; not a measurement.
{"formula": "Sr2NdTaO6", "space_group": "P2_1/c", "property": "point defect", "of": {"defect": "Sr vacancy"}, "method": {"name": "HSE06 supercell at one k-point, with the atoms held where r²SCAN left them after a search in PBEsol, and corrected for its size", "program": "VASP 6.6.1, with our DFT code for the band gap and the permittivities, and pydefect 0.10.1 for the correction", "known_error": "This sort of defect wasn't checked systematically, but donors' levels deeper than 0.1 eV were 0.3 eV from measured ones on average, and anion vacancies' 0.5 eV; it binds localised holes less deeply than our study in r²SCAN, by up to 2 eV in the widest gaps."}, "notes": ["Charges from +2 to −2 were calculated, in a supercell of 80 atoms whose images lie 11.7 Å apart. There, at one mean-value k-point, away from Γ, VASP relaxed 51 defect structures with PBEsol, and then, with r²SCAN, the best at each charge that the defect held. A relaxation stops, often at its first step in the second functional, once it is predicted to gain under 4 meV more in the first or 8 meV in the second, and that gain is counted. One that runs out of steps may have up to 50 meV left. The size correction (after Kumagai and Oba) uses a static permittivity of 27 to 36 by axis.", "At a charge of 0 or above, the vacancy's holes can bond the anions around it in many ways. So further starting structures brought those anions together, or moved one towards the empty site. The most promising new structures, if any, were also relaxed in r²SCAN, and count where it finds them clearly lower. A still lower one isn't ruled out.", "Only the nearest neighbours are listed, so longer bonds may be left out.", "In such a compound of Ta, HSE06's gap may be too wide as well as too narrow, and the levels' depths err with it.", "The remaining notes are on the crystal's structure and ground state.", "Nd is calculated as trivalent, with its 4f electrons held in the core, so their moment and levels are left out. Its PAW file is pslibrary's, regenerated with an added f projector that was set by agreement with VASP.", "The gap in r²SCAN is usually too narrow, but the 4f levels that are left out, above all Pr's and Tb's, can really lie inside a wide gap, and make the real one narrower still.", "The ground state's values with spin–orbit coupling are our DFT code's without it, plus the changes that VASP finds in r²SCAN, since our DFT code can't add it with our PAW files that hold 4f electrons in the core."], "caution": "Some of these results are doubtful; see the notes after them.", "values": {"host_band_gap_eV": 5.27, "stable_charges": null, "transition_levels": [{"charges": "+1/-2", "above_valence_band_eV": null, "below_conduction_band_eV": null}]}, "structure": {"cell": {"a": 5.871, "b": 6.015, "c": 10.203, "beta": 124.82}, "sites": [["Sr", "4e", 0.2604, 0.0443, 0.7487], ["Nd", "2a", 0, 0, 0], ["Ta", "2d", 0.5, 0, 0.5], ["O", "4e", 0.1772, 0.0352, 0.2722], ["O", "4e", 0.2735, 0.6863, 0.0469], ["O", "4e", 0.3732, 0.2729, 0.555]], "relaxed_in": "r²SCAN", "starting_structure": "a measured one from the Crystallography Open Database"}, "ground_state": {"method": "r²SCAN", "program": "our DFT code", "energy_above_hull_meV_per_atom": 0, "magnetic_order_without_4f_moments": "none"}, "notes_on_the_results": {"notes": ["VASP then ran HSE06 on four of the defect's structures and on the perfect cell, with the atoms held. Those are the states that were stable in r²SCAN or might become so, and the hybrid hasn't tested any other charge. The valence-band top is the perfect cell's highest level, moved by r²SCAN's step from its k-point to the true top, and the gap of 5.3 eV is HSE06's by our DFT code. These values leave out spin–orbit coupling, which narrows the ground state's gap by 0.06 eV. The 4f electrons of Nd are held in the core, so any band edge, level or trapping that they would bring is left out.", "The study in r²SCAN has these doubts. The closed shell at a charge of 0 came out unstable beside a stable open one, from whose structure it wasn't started. So a lower form or spin of it may have been missed, and its energy and levels aren't settled. With the Fermi level at the valence-band top, Nd on Sr's site and a distant vacancy of Nd together cost 3.6 eV less, so there this vacancy may turn into such a pair. By this method a hole also traps itself in the perfect crystal, by 0.74 eV, so no more than the rest of its depth binds it to the defect. The hybrid ran only on its structures, so a level beside a charge of 0 isn't settled here either.", "As the Fermi level rises through the gap, the defect's charge seems to go from +1 to −2. (+1/−2) isn't settled, and came out 1.24 eV above the valence-band top and 4.03 eV below the conduction-band bottom. It takes more than one electron at once (negative U), and there the charge 0 lies 0.23 eV higher and −1 lies 0.22 eV higher.", "Counting from the valence-band top, the study from r²SCAN's energies, in the same gap, has (+1/−1) at 1.15 eV; (−1/−2) at 1.28 eV. That study's energy at a charge of −1 isn't plain r²SCAN's, whose self-interaction tends to spread a carrier. The trapped hole's energy is taken from its orbital, as calculated in the same structure without that carrier. Not all of that study's levels are settled.", "At a charge of −2, its 8 nearest O (at first 2.50 to 3.01 Å away) move about 0.2 Å outwards. At a charge of +1, with one unpaired electron and 94% of the atoms' spin on two O, one O atom nearby moves 1.1 Å, and then has 1 O at 1.35 Å, while one other O atom moves 0.9 Å.", "At a charge of +1, HSE06 leaves a force of 1.4 eV/Å, net of any in the perfect cell, on an atom, so that state might gain up to some tenths of an eV by relaxing. With self-interaction taken out, the study in r²SCAN traps a hole 1.28 eV from the valence-band top, at a charge of −1. Methods can differ by half an eV or more on such a carrier, even on one structure."]}, "run_times": {"this_property": ["Our DFT code, r²SCAN single point (20 atoms, 36 k-points): 9 s on 4 vCPUs (Intel Xeon 6975P-C).", "Our DFT code, HSE06 single point with band energies (20 atoms, 24 k-points, bands at 4 k-points): 97 s on 16 vCPUs (AMD EPYC).", "Our DFT code, r²SCAN single point with band energies (20 atoms, 64 k-points, bands at 4 k-points): 29 s on 4 vCPUs (AMD EPYC).", "Our DFT code, r²SCAN DFPT Γ-point phonons, permittivity and Born charges with their ground state (20 atoms, 36 k-points, 144-point k-mesh for the field's response in a reduced basis): 9.6 min on 16 vCPUs (AMD EPYC).", "pydefect, finite-size charge corrections, 44 runs: 1 to 3 s each on 4 vCPUs, summing to 97 s.", "Its runs, timed or not, include those on the perfect crystal, and the semilocal search for the defect's structures."]}}